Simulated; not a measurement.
{"formula": "TlCl", "space_group": "Pm-3m", "property": "the elastic constants, and the bulk, shear and Young's moduli", "method": {"name": "small strains, starting from the crystal as relaxed in AM05", "program": "VASP 6.6.1", "run_in": "AM05", "as_run": ["VASP strained the relaxed crystal, in AM05."], "in_general": "The cell is strained slightly along each independent direction, its atoms are relaxed, and the elastic constants are read from the stresses, in the ground state's own method and magnetic order. The moduli are Hill's means for a dense polycrystal at 0 K. They say how a perfect crystal gives at first, and nothing of when it yields or breaks. Our DFT code, VASP or ABINIT gives the forces and stresses, and our own scripts fit the constants to them. Outside our DFT code they also relax the atoms, and they correct VASP's stress for its cutoff."}, "notes": ["VASP strained the relaxed crystal, in AM05."], "structure": {"cell": {"a": 3.822}, "sites": [["Tl", "1a", 0, 0, 0], ["Cl", "1b", 0.5, 0.5, 0.5]], "relaxed_in": "AM05", "starting_structure": "a measured one from the Crystallography Open Database"}, "values": {"bulk_modulus_in_GPa": 24, "shear_modulus_in_GPa": 9, "Young's_modulus_in_GPa": 25}, "notes_on_the_results": {"notes": ["Elastic constants in GPa (atoms relaxed under strains of about 1%): C₁₁ = 42.4, C₁₂ = 15.2, C₄₄ = 7.4.", "A polycrystal, by Hill's mean: bulk modulus 24.3 GPa, shear modulus 9.5 GPa, Young's modulus 25.1 GPa, Poisson's ratio 0.33."]}, "run_times": {"this_calculation": ["The learned potential PET-OMat, finite-difference Hessian to precondition DFT's relaxation, 2 runs (2 atoms): 1 s each on 4 vCPUs (AMD EPYC).", "VASP, AM05 relaxation in a fixed cell for the elastic constants, 2 runs (2 atoms, 500 k-points, 1 step): 11 to 20 s each on 16 vCPUs.", "Together these used 8.4 vCPU-minutes."]}}